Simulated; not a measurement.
{"formula": "Ba2HgO3", "space_group": "R-3m", "property": "band gap", "method": {"name": "HSE06, without phonons or spin–orbit coupling, but for the values that name the coupling", "program": "dft", "known_error": "In our tests on 150 semiconductors to which it gave 1 to 4 eV, HSE06 missed the measured gap by 0.3 eV on average, and was up to about 1 eV too narrow in ionic ones."}, "notes": ["The change that spin–orbit coupling makes to the gap is from HSE06 made self-consistent with it.", "In our tests on 16 gaps under 4 eV, HSE06 with the coupling was 0.2 eV narrower than measured on average, and it can be 1 eV narrower in an ionic crystal.", "Coordinates of k are in the reciprocal axes of the conventional cell."], "values": {"band_gap_eV": 3.52, "gap_type": "direct", "valence_top_at": "zone-boundary point k = (0.5, 0, 0.5)", "conduction_bottom_at": "zone-boundary point k = (0.5, 0, 0.5)", "least_direct_gap_eV": 3.52, "band_gap_with_spin_orbit_eV": 3.44, "least_direct_gap_with_spin_orbit_eV": 3.44}, "structure": {"cell": {"a": 4.028, "c": 29.076}, "sites": [["Ba", "6c", 0, 0, 0.2208], ["Hg", "3a", 0, 0, 0], ["O", "3b", 0, 0, 0.5], ["O", "6c", 0, 0, 0.0675]], "relaxed_in": "r²SCAN", "starting_structure": "a calculated one, made by putting other elements into a structure from the Materials Project or the Crystallography Open Database and relaxing it with the learned potential PET-OMat"}, "ground_state": {"method": "r²SCAN", "program": "dft", "energy_above_hull_meV_per_atom": 8, "band_gap_eV": 2.68, "band_gap_with_spin_orbit_eV": 2.6, "magnetic_order": "none"}, "run_times": {"this_property": ["HSE06 single point with band energies (6 atoms, 100 k-points, bands at 2 k-points): 9 s on 16 vCPUs (AMD EPYC).", "HSE06 single point (6 atoms, 32 k-points): 5 s on 16 vCPUs (Intel Xeon).", "HSE06+SOC single point (6 atoms, 32 k-points): 19 s on 16 vCPUs (AMD EPYC).", "Together these used 8.8 vCPU-minutes."]}}